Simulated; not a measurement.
{"material": "amorphous SiO₂/largely crystalline HfO₂ with an oxide layer of 50% Al and 50% Ge", "family": "dipole layers between amorphous silica and largely crystalline hafnia", "design": {"dopant": "Ge", "codopant": "Al", "share": 50}, "added_cations_1e14_per_cm2": {"Al": 3.63, "Ge": 3.63}, "method": "Learned potentials made this structure. NEP89 quenched the two films, and PET-MAD relaxed them, and then, with every mass set to 25 u, melted the middle of the stack at 5000 K, held it at 3200 K for 4.5 ps, cooled it to 1400 K in 9 ps and then to 100 K, and relaxed it. r²SCAN at 500 eV (PAW, Γ point, dipole correction) then relaxed it for up to 12 steps, towards 0.12 eV/Å. Atoms tagged 0 stayed where the potentials put them, and those tagged 2 moved as one body. The undoped stacks' and crystalline oxides' values were calculated beforehand in the DFT code, with the same PAW files. A threshold shift is the vacuum step of a blank, which is the same stack with a layer of HfO₂, less this stack's.", "check_against_measurements": "This method missed its check: for six elements, differences between mean shifts were 0.32 V off, where 0.25 was allowed and predicting no change gives 0.44. That supports a large change's direction, and not its size. The other quantities are unchecked. Measured with Al alone, in other stacks: +40 mV for each 10¹⁴/cm² (Suarez-Segovia et al., IEEE Electron Device Letters), and +0.12 V for 0.56 nm of its oxide (Zheng et al., IEEE Transactions on Electron Devices, 2022). No measured shift was compared for Ge.", "limits": "There is no silicon channel, gate metal or fixed charge, and the layer was put at the interface by hand. The potentials have no explicit long-range electrostatics. PET-MAD's energies favour large dipoles more than r²SCAN's do, so it probably exaggerates differences between layers. The slab's free faces can set its gap. The melt's height is fixed by an assumed volume for each oxide, which the added thickness mostly repeats.", "note": "This is one small glass. Its step scatters from glass to glass by 0.6 to 1.2 V, depending on the layer, so only the mean of many is a prediction. A state's shares are as the DFT code divides it among the atoms, and another division would give other shares.", "zero_of_the_shifts": "The blank only adds HfO₂ to HfO₂, which should shift nothing, yet its vacuum step lies 0.26 ± 0.05 V from that of the stack with no layer, for an unknown cause. So the zero of these shifts is unsure by about that much, and those from the blank were mostly more negative than the measured ones.", "threshold_shift_of_all_cells_V": {"mean": 0.237, "standard_error": 0.084, "cells": 124, "mean_from_the_stack_with_no_layer": 0.502}, "r2SCAN": {"vacuum_step_hafnia_less_silica_eV": -1.272, "slab_gap_eV": 4.204, "highest_filled_state_shares": {"O": 0.95, "Si": 0.0, "Hf": 0.04, "Al": 0.0, "Ge": 0.0}, "lowest_empty_state_shares": {"O": 0.54, "Si": 0.01, "Hf": 0.22, "Al": 0.02, "Ge": 0.2}, "threshold_shift_V": -0.354, "largest_force_left_eV_per_angstrom": 0.098, "dopants": {"Al": {"effective_coordination_number": 4.31, "oxygen_bond_angstrom": 1.818, "share_of_its_oxygens_on_Si": 0.2, "share_of_its_oxygens_on_Hf": 0.73}, "Ge": {"effective_coordination_number": 4.12, "oxygen_bond_angstrom": 1.783, "share_of_its_oxygens_on_Si": 0.29, "share_of_its_oxygens_on_Hf": 0.71}}, "Si_O_Si_bridges": 40, "oxygens_on_one_Si": 16, "O_O_bonds": 0}, "structure_from_the_learned_potentials": {"cell_angstrom": [10.5, 10.5, 29.0], "elements": "O Si O O O O O O O O O O O Si Si Si O O Si Si O O O O Si Si O Si Si O Si O Si O O O O Si O Si Si O O O Si O O O O O Si O O O O O O O Si O Si O Si O O Si Si Si Si O O O O Hf O O O Hf O O O Hf O O Hf O O Hf Hf O O Hf O O O O Hf O O O O Hf Hf O Hf O Hf Hf O Hf O O O Hf O O Hf O O Hf O O O Hf Hf O Hf O O O O Hf Hf O O Hf O O O O O Hf O O Al Al O Al Al O O O Ge O O Ge Ge O O O O O Ge O O O", "tags": "1001100011101111001100100000111001101100011111010110100111100001110011001211212221112211222111111221212222212112122211212211211122122112211122211111111111111111111111", "positions_angstrom": [[9.524, 0.643, 12.546], [8.002, 7.991, 6.163], [7.133, 3.147, 7.534], [8.024, 6.424, 9.412], [1.27, 6.871, 10.706], [8.863, 3.274, 5.626], [6.727, 7.056, 5.776], [1.797, 2.548, 8.613], [1.209, 9.762, 12.278], [4.925, 8.882, 12.968], [3.355, 7.996, 10.022], [3.029, 1.208, 6.699], [0.262, 0.894, 10.209], [8.174, 0.752, 13.468], [9.66, 4.195, 11.563], [7.533, 8.334, 18.674], [7.755, 9.486, 5.501], [6.931, 1.698, 5.277], [4.244, 7.662, 13.786], [5.319, 10.284, 12.233], [6.109, 5.636, 7.909], [7.339, 0.576, 7.637], [0.026, 3.503, 10.378], [2.779, 5.827, 8.514], [5.842, 5.8, 6.322], [6.678, 1.872, 8.404], [9.803, 2.257, 8.081], [6.895, 0.259, 6.078], [4.626, 8.876, 9.57], [8.133, 7.628, 15.284], [10.308, 7.177, 11.31], [10.271, 7.116, 8.294], [10.006, 3.238, 6.763], [3.218, 3.556, 13.121], [4.75, 6.136, 13.344], [5.298, 10.439, 6.081], [5.54, 3.541, 12.094], [6.646, 3.649, 10.92], [10.113, 4.796, 7.209], [2.876, 5.554, 6.915], [8.895, 7.682, 8.952], [6.766, 2.33, 9.949], [6.106, 5.069, 10.323], [5.213, 9.941, 10.641], [0.501, 0.627, 11.825], [8.119, 3.735, 11.486], [8.03, 8.326, 7.747], [3.428, 5.436, 10.993], [1.516, 6.285, 6.33], [10.161, 9.941, 17.372], [3.015, 1.933, 12.992], [4.183, 9.732, 8.246], [0.413, 10.198, 19.944], [0.881, 2.665, 6.114], [4.234, 6.1, 6.191], [9.469, 8.267, 10.384], [4.274, 1.017, 12.465], [6.845, 0.153, 12.707], [2.696, 6.51, 10.024], [3.01, 3.944, 6.721], [10.464, 6.344, 6.87], [6.355, 4.455, 5.506], [4.367, 0.51, 7.284], [9.566, 5.777, 11.324], [1.625, 1.765, 12.172], [6.45, 6.261, 9.312], [2.219, 2.569, 7.033], [7.271, 3.165, 5.921], [0.355, 2.281, 9.36], [5.77, 7.717, 9.433], [9.401, 7.14, 5.864], [5.075, 1.674, 8.187], [8.871, 7.591, 18.199], [9.182, 10.046, 23.295], [3.929, 6.836, 17.763], [2.148, 8.692, 18.498], [5.681, 8.583, 21.902], [9.316, 0.804, 19.516], [2.182, 0.806, 21.715], [2.182, 3.331, 21.904], [7.432, 0.84, 23.671], [6.58, 6.546, 15.565], [0.429, 8.511, 15.178], [7.235, 7.319, 19.992], [7.431, 7.464, 22.192], [3.93, 6.091, 23.663], [6.528, 2.831, 15.958], [1.962, 1.422, 16.197], [2.182, 10.048, 23.297], [3.933, 8.898, 23.723], [9.18, 0.8, 21.712], [5.875, 0.634, 19.688], [5.152, 4.379, 19.124], [7.887, 4.667, 19.364], [8.357, 10.491, 14.946], [7.514, 1.82, 20.096], [8.707, 3.921, 14.52], [3.932, 0.84, 23.667], [2.182, 8.581, 21.904], [5.782, 1.984, 18.194], [5.682, 6.057, 21.71], [2.175, 6.602, 19.153], [3.931, 2.216, 22.196], [9.181, 3.326, 21.907], [5.682, 4.8, 23.292], [7.428, 3.65, 23.722], [3.93, 7.467, 22.194], [7.38, 3.6, 17.784], [7.43, 8.898, 23.719], [4.124, 8.855, 17.205], [5.196, 10.45, 16.289], [0.433, 3.647, 23.722], [4.86, 7.747, 15.324], [5.682, 10.049, 23.295], [9.183, 8.577, 21.904], [0.429, 6.088, 23.672], [9.179, 6.139, 19.612], [2.38, 4.397, 19.13], [9.185, 6.05, 21.711], [5.462, 6.298, 19.074], [2.176, 6.055, 21.713], [3.932, 3.65, 23.721], [8.643, 1.556, 17.633], [2.284, 0.023, 19.649], [0.431, 7.461, 22.197], [10.321, 7.595, 12.927], [3.818, 3.076, 18.635], [3.994, 1.735, 20.105], [0.432, 8.897, 23.723], [7.431, 6.091, 23.663], [3.913, 7.134, 20.134], [2.181, 4.799, 23.295], [7.43, 2.213, 22.197], [7.296, 5.224, 14.315], [6.195, 8.065, 17.787], [0.432, 2.212, 22.196], [5.681, 3.332, 21.901], [0.464, 7.111, 20.103], [4.36, 9.922, 18.962], [1.156, 3.613, 16.882], [5.684, 0.806, 21.715], [9.182, 4.798, 23.296], [0.429, 0.838, 23.667], [2.399, 9.891, 16.427], [0.969, 8.707, 16.939], [1.215, 8.621, 13.555], [1.085, 6.749, 17.239], [9.708, 7.311, 14.671], [0.92, 3.377, 18.708], [2.789, 1.386, 14.481], [10.095, 3.928, 13.078], [6.524, 5.452, 17.226], [9.341, 0.576, 16.284], [3.802, 2.486, 16.659], [2.013, 1.641, 18.394], [5.381, 1.642, 16.406], [0.191, 5.144, 16.755], [0.039, 2.397, 19.894], [0.104, 1.498, 15.52], [2.671, 7.761, 13.748], [7.557, 9.871, 19.211], [7.939, 2.277, 13.839], [4.257, 4.727, 12.353], [10.195, 5.671, 15.141], [10.427, 4.922, 18.587], [8.954, 4.091, 16.59]]}, "structure_after_r2SCAN": {"cell_angstrom": [10.5, 10.5, 29.0], "elements": "O Si O O O O O O O O O O O Si Si Si O O Si Si O O O O Si Si O Si Si O Si O Si O O O O Si O Si Si O O O Si O O O O O Si O O O O O O O Si O Si O Si O O Si Si Si Si O O O O Hf O O O Hf O O O Hf O O Hf O O Hf Hf O O Hf O O O O Hf O O O O Hf Hf O Hf O Hf Hf O Hf O O O Hf O O Hf O O Hf O O O Hf Hf O Hf O O O O Hf Hf O O Hf O O O O O Hf O O Al Al O Al Al O O O Ge O O Ge Ge O O O O O Ge O O O", "tags": "1001100011101111001100100000111001101100011111010110100111100001110011001211212221112211222111111221212222212112122211212211211122122112211122211111111111111111111111", "positions_angstrom": [[9.508, 0.527, 12.427], [8.002, 7.991, 6.163], [7.133, 3.147, 7.534], [8.026, 6.423, 9.406], [1.27, 6.828, 10.685], [8.863, 3.274, 5.626], [6.727, 7.056, 5.776], [1.797, 2.548, 8.613], [1.224, 9.706, 12.232], [4.859, 8.844, 12.856], [3.334, 8.007, 10.007], [3.029, 1.208, 6.699], [0.27, 0.838, 10.142], [8.175, 0.624, 13.368], [9.689, 4.151, 11.525], [7.511, 8.183, 18.487], [7.755, 9.486, 5.501], [6.931, 1.698, 5.277], [4.199, 7.634, 13.694], [5.299, 10.254, 12.161], [6.109, 5.636, 7.909], [7.339, 0.576, 7.637], [0.037, 3.471, 10.337], [2.779, 5.827, 8.514], [5.842, 5.8, 6.322], [6.678, 1.872, 8.404], [9.803, 2.257, 8.081], [6.895, 0.259, 6.078], [4.621, 8.857, 9.546], [8.041, 7.506, 15.079], [10.306, 7.131, 11.272], [10.271, 7.116, 8.294], [10.006, 3.238, 6.763], [3.197, 3.52, 13.029], [4.783, 6.098, 13.328], [5.298, 10.439, 6.081], [5.558, 3.506, 12.083], [6.676, 3.624, 10.921], [10.113, 4.796, 7.209], [2.876, 5.554, 6.915], [8.895, 7.682, 8.952], [6.788, 2.311, 9.948], [6.142, 5.046, 10.33], [5.233, 9.935, 10.575], [0.503, 0.556, 11.753], [8.145, 3.686, 11.506], [8.03, 8.326, 7.747], [3.478, 5.466, 10.984], [1.516, 6.285, 6.33], [10.101, 9.873, 17.292], [2.999, 1.893, 12.903], [4.183, 9.732, 8.246], [0.395, 10.048, 19.786], [0.881, 2.665, 6.114], [4.234, 6.1, 6.191], [9.471, 8.252, 10.382], [4.272, 0.996, 12.38], [6.827, 0.073, 12.622], [2.704, 6.51, 10.013], [3.01, 3.944, 6.721], [10.464, 6.344, 6.87], [6.355, 4.455, 5.506], [4.367, 0.51, 7.284], [9.566, 5.73, 11.29], [1.612, 1.715, 12.082], [6.454, 6.244, 9.314], [2.219, 2.569, 7.033], [7.271, 3.165, 5.921], [0.362, 2.246, 9.337], [5.751, 7.686, 9.441], [9.401, 7.14, 5.864], [5.075, 1.674, 8.187], [8.85, 7.447, 17.998], [9.16, 9.841, 23.112], [3.889, 6.71, 17.561], [2.104, 8.536, 18.354], [5.659, 8.378, 21.719], [9.294, 0.643, 19.312], [2.16, 0.6, 21.532], [2.16, 3.126, 21.721], [7.41, 0.635, 23.488], [6.502, 6.399, 15.286], [0.37, 8.429, 15.115], [7.209, 7.16, 19.793], [7.409, 7.259, 22.009], [3.908, 5.885, 23.48], [6.431, 2.774, 15.777], [1.898, 1.348, 16.07], [2.16, 9.843, 23.114], [3.911, 8.693, 23.54], [9.158, 0.595, 21.529], [5.862, 0.472, 19.505], [5.221, 4.221, 18.792], [7.874, 4.532, 19.164], [8.348, 10.31, 14.812], [7.49, 1.645, 19.921], [8.72, 3.83, 14.385], [3.91, 0.635, 23.484], [2.16, 8.376, 21.721], [5.756, 1.799, 18.001], [5.66, 5.852, 21.527], [2.152, 6.438, 18.979], [3.909, 2.01, 22.013], [9.159, 3.121, 21.724], [5.66, 4.594, 23.109], [7.406, 3.445, 23.539], [3.908, 7.261, 22.01], [7.292, 3.492, 17.607], [7.408, 8.693, 23.536], [4.077, 8.756, 17.032], [5.122, 10.346, 16.082], [0.411, 3.442, 23.539], [4.816, 7.721, 15.211], [5.66, 9.844, 23.112], [9.161, 8.372, 21.721], [0.407, 5.883, 23.489], [9.162, 5.995, 19.426], [2.387, 4.251, 18.962], [9.163, 5.845, 21.528], [5.437, 6.176, 18.816], [2.154, 5.849, 21.53], [3.91, 3.444, 23.538], [8.563, 1.449, 17.453], [2.247, -0.122, 19.479], [0.409, 7.256, 22.014], [10.306, 7.554, 12.872], [3.816, 2.934, 18.471], [3.996, 1.589, 19.934], [0.41, 8.692, 23.54], [7.409, 5.886, 23.48], [3.898, 6.937, 19.946], [2.159, 4.593, 23.112], [7.408, 2.008, 22.014], [7.288, 5.08, 14.09], [6.15, 7.958, 17.632], [0.41, 2.007, 22.013], [5.659, 3.127, 21.718], [0.441, 6.95, 19.93], [4.326, 9.781, 18.794], [1.119, 3.466, 16.717], [5.662, 0.601, 21.532], [9.16, 4.592, 23.112], [0.407, 0.633, 23.484], [2.328, 9.812, 16.325], [0.91, 8.601, 16.862], [1.184, 8.568, 13.511], [1.042, 6.608, 17.095], [9.658, 7.228, 14.577], [0.914, 3.232, 18.554], [2.763, 1.315, 14.372], [10.174, 3.837, 13.011], [6.52, 5.383, 16.978], [9.291, 0.464, 16.14], [3.762, 2.378, 16.513], [1.994, 1.523, 18.249], [5.331, 1.536, 16.214], [0.152, 5.005, 16.613], [0.011, 2.235, 19.706], [0.058, 1.356, 15.352], [2.627, 7.669, 13.648], [7.542, 9.712, 19.037], [7.993, 2.138, 13.787], [4.28, 4.687, 12.316], [10.156, 5.589, 15.014], [10.428, 4.772, 18.446], [8.929, 3.984, 16.448]]}, "run_times": ["melt and quench of 2 cells with the learned potential PET-MAD, 64 runs (166 atoms): 2,075 to 5,449 s each on 4 vCPUs (AMD EPYC, Intel Xeon).", "r²SCAN relaxation, 128 runs (166 atoms): 101 to 726 s each on 16 vCPUs (AMD EPYC, Intel Xeon).", "HSE06 single point, 4 runs (166 atoms): 355 to 490 s each on 16 vCPUs (AMD EPYC)."]}